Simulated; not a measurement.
{"formula": "GaSnF5", "space_group": "Immm", "property": "phonon spectrum", "method": {"name": "harmonic phonons by finite displacements in r²SCAN", "program": "Our DFT code for the forces and phonopy 4.13 for the interpolation, with our own scripts for the force constants and sums", "known_error": "In our tests of r²SCAN, 11 of 136 crystals with a measured structure had an imaginary mode, and in 7 crystals whose lowest mode was at 20i to 73i cm⁻¹, VASP's lay within 9 cm⁻¹ of it."}, "notes": ["The force constants are from frozen waves at 12 distinct wavevectors, on a superlattice that is at least 15 Å across.", "The LO–TO splitting is from Born charges and ε∞ found by perturbation theory in our DFT code with r²SCAN.", "The optical frequencies at Γ are without the shift of the longitudinal modes.", "The zone's boundary is listed only where a wave doubles the cell.", "The dispersion's lines are in the reciprocal axes of the conventional cell, and run from Γ up to the wave that doubles the primitive cell. A point with * is interpolated, which is least sure for the lowest branches, and can make a real mode imaginary. At ζ = 0 the longitudinal modes have their shift for that direction.", "A negative frequency is an imaginary one.", "Wavevectors q are in the reciprocal axes of the conventional cell.", "The values leave out spin–orbit coupling.", "The remaining notes are on the crystal's structure and ground state.", "The gap of a halide in r²SCAN is typically 25 to 35% too narrow, by our tests."], "caution": "Some of these results are doubtful; see the notes after them.", "structure": {"cell": {"a": 3.898, "b": 6.781, "c": 8.317}, "sites": [["Ga", "2a", 0, 0, 0], ["Sn", "2c", 0.5, 0.5, 0], ["F", "2b", 0, 0.5, 0.5], ["F", "4g", 0, 0.2814, 0], ["F", "4i", 0, 0, 0.2223]], "relaxed_in": "r²SCAN", "starting_structure": "a calculated one from the Alexandria database"}, "values": {"has_imaginary_modes": true, "most_imaginary_frequency_cm-1": -127, "most_imaginary_at": "q = (1/2, 0, 1/2)", "highest_frequency_cm-1": 623, "optical_frequencies_at_gamma_cm-1": [-61, -26, 93, 99, 128, 140, 158, 171, 181, 238, 248, 270, 278, 372, 420, 476, 490, 548], "highest_longitudinal_frequency_at_gamma_cm-1": 623, "frequencies_at_zone_boundary_cm-1": {"q = (1/2, 0, 1/2)": [-127, -33, -16, 64, 101, 105, 131, 154, 161, 215, 238, 240, 248, 255, 263, 288, 337, 342, 437, 558, 577], "q = (0, 0, 1)": [-92, -60, -27, 30, 49, 80, 83, 133, 149, 155, 174, 182, 231, 237, 283, 318, 422, 455, 476, 492, 556], "q = (1/2, 1/2, 0)": [-57, -24, 45, 50, 54, 93, 116, 117, 117, 162, 238, 257, 259, 265, 302, 313, 346, 406, 425, 488, 583], "q = (0, 1/2, 1/2)": [-49, -42, 62, 89, 103, 120, 125, 137, 147, 156, 159, 180, 231, 238, 270, 300, 307, 477, 477, 529, 594]}, "dispersion_cm-1": {"(ζ, 0, 0)": {"ζ = 0": [-26, 0, 0, 0, 91, 93, 103, 128, 140, 158, 171, 237, 248, 270, 278, 346, 372, 420, 490, 524, 548], "ζ = 1/4*": [-19, 19, 38, 67, 88, 97, 134, 137, 139, 191, 206, 219, 245, 259, 272, 330, 350, 423, 462, 489, 577], "ζ = 1/2": [-126, 6, 26, 52, 57, 104, 120, 138, 169, 215, 238, 240, 248, 253, 268, 302, 336, 428, 437, 488, 584], "ζ = 3/4*": [-46, 41, 43, 75, 83, 104, 104, 116, 122, 175, 212, 220, 233, 261, 267, 302, 379, 429, 455, 491, 578], "ζ = 1": [-92, -60, -27, 30, 49, 80, 83, 133, 149, 155, 174, 182, 231, 237, 283, 318, 422, 455, 476, 492, 556]}, "(0, ζ, 0)": {"ζ = 0": [-61, -26, 0, 0, 0, 99, 128, 138, 158, 165, 171, 181, 237, 248, 278, 291, 372, 476, 490, 525, 548], "ζ = 1/4*": [-44, -38, 15, 34, 55, 101, 125, 140, 152, 158, 173, 183, 227, 242, 286, 287, 372, 477, 490, 521, 552], "ζ = 1/2": [-54, -51, 28, 60, 91, 113, 119, 126, 146, 157, 158, 178, 231, 235, 278, 301, 375, 477, 491, 511, 555], "ζ = 3/4*": [-84, -60, 38, 41, 56, 95, 99, 129, 148, 155, 171, 181, 232, 237, 280, 313, 394, 476, 485, 492, 555], "ζ = 1": [-92, -60, -27, 30, 49, 80, 83, 133, 149, 155, 174, 182, 231, 237, 283, 318, 422, 455, 476, 492, 556]}, "(0, 0, ζ)": {"ζ = 0": [-61, -26, 0, 0, 0, 93, 99, 140, 158, 170, 181, 203, 237, 248, 270, 280, 372, 420, 476, 548, 623], "ζ = 1/4*": [-65, -29, 10, 13, 68, 92, 104, 142, 157, 172, 180, 189, 237, 244, 273, 279, 373, 421, 476, 542, 622], "ζ = 1/2": [-76, -31, 21, 26, 89, 93, 116, 147, 149, 156, 178, 179, 237, 237, 278, 289, 384, 421, 476, 529, 607], "ζ = 3/4*": [-88, -29, 28, 40, 45, 84, 103, 128, 149, 155, 176, 182, 233, 237, 282, 309, 418, 422, 476, 514, 575], "ζ = 1": [-92, -60, -27, 30, 49, 80, 83, 133, 149, 155, 174, 182, 231, 237, 283, 318, 422, 455, 476, 492, 556]}}, "density_of_states": {"bin_width_cm-1": 40, "percent_of_modes": [4, 8, 12, 13, 5, 11, 10, 6, 4, 2, 5, 3, 2, 3, 5, 0], "percent_imaginary": 8.2}, "mean_frequency_cm-1": null, "zero_point_energy_meV_per_atom": null, "vibrational_entropy_J_per_K_mol_atoms": null, "isochoric_heat_capacity_J_per_K_mol_atoms": null}, "ground_state": {"method": "r²SCAN", "program": "our DFT code", "energy_above_hull_meV_per_atom": 73, "magnetic_order": "none"}, "notes_on_the_results": {"notes": ["There are imaginary modes at 12 of the 12 wavevectors that were calculated. The lowest calculated mode is 127i cm⁻¹ at q = (1/2, 0, 1/2). It has 99% of its kinetic energy on F. F moves furthest. So the crystal would distort at 0 K, unless zero-point motion prevents it. Heat can make such a structure stable, which harmonic phonons can't show.", "The sums over the modes don't count as values, since they need every mode to be real. With every imaginary mode, which is 8.2% of all, taken as a real one of the same size, the sums over the zone give a mean frequency of 226 cm⁻¹, a zero-point energy of 42.1 meV per atom, and at 298 K an entropy of 32.2 and a heat capacity of 21.9 J/(K·mol of atoms).", "The remaining notes are on the crystal's structure and ground state.", "Another structure of this formula, one from Alexandria in space group C2/c, lies 52 meV per atom below the crystal."]}, "run_times": {"this_property": ["Our DFT code, r²SCAN single point, 39 runs: from 12 s (7 atoms, 192 k-points) to 65 s (14 atoms, 96 k-points) on 4 vCPUs (Intel Xeon), summing to 26 min.", "Our DFT code, r²SCAN single point, 40 runs (28 atoms, 48 k-points): 8 to 53 s each on 16 vCPUs, summing to 16 min.", "Our DFT code, r²SCAN DFPT permittivity and Born charges with their ground state (7 atoms, 96 k-points, further k-points of its own for the field's response): 16 s on 4 vCPUs (Intel Xeon).", "phonopy, phonon spectrum and thermal properties from given force constants (7 atoms): 3 s on 4 vCPUs (AMD EPYC).", "phonopy, phonon density of states from given force constants (7 atoms): 2 s on 4 vCPUs (AMD EPYC).", "phonopy, phonon dispersion from given force constants (7 atoms): 2 s on 4 vCPUs (AMD EPYC).", "Together these used 5.9 vCPU-hours."]}}